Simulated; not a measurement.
{"formula": "Al2BiSb", "space_group": "I-42d", "property": "surface energy and band edges", "of": {"face": "(1 0 1)", "terminations": ["half a plane of Bi, with Al at 0.70 Å beneath it as cut", "half a plane of Bi, with Al at 0.75 Å beneath it as cut"]}, "method": {"name": "r²SCAN+rVV10 on a slab, with HSE06 for the band edges that are marked so", "program": "dft", "known_error": "In our tests on ten faces, ionisation energies were on average 0.4 eV off in HSE06 and 0.8 in r²SCAN, and up to 1.1 and 1.7 too low (MgO), and seven faces' affinities 0.3 and 0.4 eV off on average, and up to 0.9 and 1.2; the surface energy is untested."}, "notes": ["The band edges are the crystal's own, and leave out the face's states in the gap, which either side may hold.", "The cut leaves half of one plane on each side, and a face that ends in a whole plane can have very different values.", "The cut breaks 6.9 Al–Bi (2.74 Å) and 2.3 Al–Sb (2.67 Å) bonds per nm², for the two new faces together.", "The slab's two sides differ, so its energy and stress are their means, and any pair of numbers is in the order of the terminations.", "The slab is bare and stoichiometric. A learned potential (PET-OMat) chose its cut and starting positions, from which r²SCAN+rVV10 relaxed it, with its middle held. A reconstruction may have been missed.", "The remaining notes are on the crystal's structure and ground state.", "The ground state's two gaps alone don't show whether spin–orbit coupling has inverted the bands.", "Without spin–orbit coupling, the gap in r²SCAN+rVV10 of a compound of Pb, Bi or Po can be far wider than the real one, as it is in PbTe and Bi₂Te₃.", "With spin–orbit coupling a gap in r²SCAN+rVV10 is usually too narrow, unless the bands are inverted, so it needn't be nearer the real one than the gap without."], "caution": "Some of these results are doubtful; see the notes after them.", "structure": {"cell": {"a": 6.247, "c": 12.489}, "sites": [["Al", "8d", 0.2591, 0.25, 0.125], ["Bi", "4a", 0, 0, 0], ["Sb", "4b", 0, 0, 0.5]], "relaxed_in": "r²SCAN+rVV10", "starting_structure": "a calculated one from the Alexandria database", "slab": {"atoms": 64, "thickness_A": 22.3, "surface_cell": {"a": 6.25, "b": 13.96, "gamma": 90.0}}}, "values": {"mean_surface_energy_J_per_m2": 0.83, "ionisation_energy_eV": [4.55, 4.62], "electron_affinity_eV": [3.45, 3.52], "ionisation_energy_hse06_eV": [4.64, 4.71], "electron_affinity_hse06_eV": [3.37, 3.44], "empty_surface_states_below_conduction_bottom_eV": 0.56, "mean_tensile_surface_stress_averaged_over_directions_N_per_m": 1.8, "outer_atoms_move_out_from_slab_middle_A": [{"Bi": -0.14}, {"Bi": -0.16}]}, "ground_state": {"method": "r²SCAN+rVV10", "program": "dft", "energy_above_hull_meV_per_atom": 14, "magnetic_order": "none"}, "notes_on_the_results": {"notes": ["Relaxing forms new Al–Al bonds of 2.80 Å.", "It moves Al atoms by up to 1.8 Å, so the values are of a face that has rearranged, and may no longer end as it was cut.", "The values leave out spin–orbit coupling, which takes the crystal's gap from 1.10 to 0.71 eV, and can move both band edges. If it inverts the bands, the real face may have states that cross the gap.", "Another cut of this face gives 0.93 J/m², as the mean of its two sides.", "Another cut of this face gives 0.98 J/m²."]}, "run_times": {"this_property": ["The learned potential PET-OMat, first guess at the structure, which DFT may not use (8 atoms): 7 s on 4 vCPUs (AMD EPYC).", "The learned potential PET-OMat, screening and relaxations of candidate slabs, 3 runs (at most 128 atoms): from 83 s (1 face) to 4.1 min (13 faces) on 16 vCPUs (AMD EPYC), summing to 7.1 min.", "r²SCAN+rVV10 relaxation in a fixed cell, 11 runs (cell with vacuum): from 13 s (16 atoms, 9 k-points, 8 steps) to 1.7 min (64 atoms, 8 k-points, 8 steps) on 16 vCPUs (AMD EPYC), summing to 9.4 min.", "r²SCAN+rVV10 single point, 20 runs: from 11 s (24 atoms, 9 k-points, cell with vacuum) to 2.0 min (64 atoms, 36 k-points, cell with vacuum) on 16 vCPUs (AMD EPYC), summing to 16 min.", "r²SCAN+rVV10 single point, 6 runs: from 13 s (8 atoms, 128 k-points) to 36 s (16 atoms, 105 k-points) on 4 vCPUs (AMD EPYC), summing to 1.9 min.", "r²SCAN+rVV10 single point with band energies, 4 runs (cell with vacuum): from 34 s (24 atoms, 25 k-points, bands at 16 k-points) to 2.6 min (64 atoms, 15 k-points, bands at 17 k-points) on 16 vCPUs (AMD EPYC), summing to 6.0 min.", "r²SCAN+rVV10 single point with band energies, 2 runs (8 atoms, bands at 1 k-point): 6 s (32 k-points) and 7 s (75 k-points) on 4 vCPUs (AMD EPYC).", "HSE06 single point with band energies (8 atoms, 75 k-points, bands at 3 k-points): 32 s on 16 vCPUs (AMD EPYC).", "HSE06 single point, 5 runs (cell with vacuum): from 26 s (16 atoms, 9 k-points) to 3.1 min (48 atoms, 6 k-points) on 16 vCPUs (AMD EPYC), summing to 8.9 min.", "Together these used 13 vCPU-hours.", "These runs were for 5 cuts of its faces together."]}}